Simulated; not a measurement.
{"formula": "AgHgBr3", "space_group": "Cmc2_1", "property": "band gap", "method": {"name": "HSE06, without phonons or spin–orbit coupling, but for the values that name the coupling", "program": "dft", "known_error": "In our tests on 80 compounds of Cu or Ag, HSE06 missed the measured gap by 0.35 eV on average, and was usually too narrow."}, "notes": ["The change that spin–orbit coupling makes to the gap is from HSE06 made self-consistent with it."], "caution": "The crystal's structure or ground state is in some doubt; see the notes after the results.", "values": {"band_gap_eV": 2.01, "gap_type": "direct", "valence_top_at": "Γ", "conduction_bottom_at": "Γ", "least_direct_gap_eV": 2.01, "band_gap_with_spin_orbit_eV": 2.0, "least_direct_gap_with_spin_orbit_eV": 2.0}, "structure": {"cell": {"a": 4.252, "b": 19.818, "c": 6.909}, "sites": [["Ag", "4a", 0, 0.1624, 0], ["Hg", "4a", 0, 0.3701, -0.0358], ["Br", "4a", 0, 0.0647, 0.2932], ["Br", "4a", 0, 0.2665, 0.7268], ["Br", "4a", 0, 0.4056, 0.3169]], "relaxed_in": "r²SCAN+rVV10", "starting_structure": "a calculated one from the Alexandria database"}, "ground_state": {"method": "r²SCAN+rVV10", "program": "dft", "energy_above_hull_meV_per_atom": 31, "band_gap_eV": 1.12, "band_gap_with_spin_orbit_eV": 1.12, "magnetic_order": "none"}, "notes_on_the_results": {"notes": ["The remaining notes are on the crystal's structure and ground state.", "The crystal's relaxation moved far from the starting structure."]}, "run_times": {"this_property": ["HSE06 single point with band energies (10 atoms, 80 k-points, bands at 1 k-point): 55 s on 16 vCPUs (Intel Xeon).", "HSE06 single point (10 atoms, 36 k-points): 14 s on 16 vCPUs (Intel Xeon).", "HSE06+SOC single point (10 atoms, 36 k-points): 4.5 min on 16 vCPUs (Intel Xeon).", "Together these used 91 vCPU-minutes."]}}